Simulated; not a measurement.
{"formula": "CuMnFeO4", "space_group": "P4_122", "property": "magnetic ground state among collinear orders", "method": {"name": "r²SCAN+U (U = 1.7 eV on Mn and 2.5 eV on Fe)", "program": "dft", "known_error": "On oxides and halides with a U in our tests, it told rightly whether a magnet has a net moment or is an antiferromagnet in 158 of 184, missed measured ordered moments by 0.3 μB on average, and gave an order to 10 of 11 that really have none. Its competing phases and elements may have used any of our builds. Put on one zero, their energies agreed within 0.13 meV per atom in nine of ten, but about one magnetic run in fifty ended in another state."}, "notes": ["The moments are spins alone, and a site's is that within a sphere whose radius is about 0.4 of its atom's shortest bond.", "A label such as O1 counts that element's sites, in the structure's order.", "r²SCAN binds monovalent Cu in oxides too weakly against divalent Cu and the metal, by about 0.1 eV for each Cu atom in our test against measurement. So it makes Cu₂O unstable against CuO and Cu, though the real one is stable."], "caution": "Some of these results are doubtful; see the notes after them.", "structure": {"cell": {"a": 5.918, "c": 8.353}, "sites": [["Cu", "4c", 0.25, 0.25, 0.375], ["Mn", "4a", 0, 0.2469, 0], ["Fe", "4b", 0.5, 0.2469, 0], ["O", "8d", 0.0194, 0.24, 0.7667], ["O", "8d", 0.2399, 0.469, 0.9928]], "relaxed_in": "r²SCAN+U (U = 1.7 eV on Mn and 2.5 eV on Fe)", "starting_structure": "a calculated one from the Open Quantum Materials Database"}, "values": {"magnetic_order": "ferrimagnetic", "kind_of_order_is_decided_in_this_method": true, "net_moment_μB_per_formula_unit": 2.0, "magnetisation_T": 0.32, "site_moments_μB": {"Cu": 0.35, "Mn": -3.0, "Fe": 3.95, "O1": 0.17, "O2": 0.23}, "list_of_orders": [{"order": "the ground state's order (spins opposed in none of the Mn–Mn pairs at 2.93 Å, all of the Fe–Mn pairs at 2.96 Å and none of the Fe–Fe pairs at 2.97 Å)", "energy_meV_per_magnetic_atom": -36}, {"order": "spins opposed in none of the Mn–Mn pairs at 2.93 Å, 3/4 of the Fe–Mn pairs at 2.96 Å and half of the Fe–Fe pairs at 2.97 Å", "energy_meV_per_magnetic_atom": -27}, {"order": "spins opposed in none of the Mn–Mn pairs at 2.93 Å, half of the Fe–Mn pairs at 2.96 Å and half of the Fe–Fe pairs at 2.97 Å", "energy_meV_per_magnetic_atom": -18.3}, {"order": "parallel spins (0.2 μB on Cu)", "energy_meV_per_magnetic_atom": 0}, {"order": "spins opposed in all of the Mn–Mn pairs at 2.93 Å, half of the Fe–Mn pairs at 2.96 Å and all of the Fe–Fe pairs at 2.97 Å (no moment on Cu)", "energy_meV_per_magnetic_atom": 3.5}]}, "ground_state": {"method": "r²SCAN+U", "program": "dft", "energy_above_hull_meV_per_atom": 43}, "notes_on_the_results": {"notes": ["By their coarse meshes of k-points, the list's energies can be several meV off.", "Spins are parallel out to 2.94 Å, and opposed in all of the Fe–Mn pairs at 2.96 Å and in none of the Fe–Fe pairs at 2.97 Å.", "This is the lowest state found from 37 collinear starts. The list's distances and energies, per Mn or Fe atom, are from rougher runs with fewer k-points, on the structure relaxed from parallel spins. With the two compared states relaxed and with the full k-points, this state lies 37 meV per Mn or Fe atom below parallel spins. The list leaves out further states, from −18.2 up.", "The electrons with a U may settle in several states, and this is the lowest that a search found in this cell.", "The crystal has moments on Cu, which has no U, and in our tests on such compounds so narrow a gap in r²SCAN+U was typically a seventh of HSE06's."]}}